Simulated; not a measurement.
{"formula": "CaFe2In3", "space_group": "Cmcm", "property": "magnetic ground state among collinear orders", "method": {"name": "r²SCAN", "program": "dft", "known_error": "On metals of V to Ni other than oxides and halides in our tests, it told rightly whether a magnet has a net moment or is an antiferromagnet in 82 of 96, made strong magnets' net moments 14% too large on average, and gave moments to 13 of 22 that have no magnetic order. Its competing phases and elements may have used any of our builds. Put on one zero, their energies agreed within 0.13 meV per atom in nine of ten, but about one magnetic run in fifty ended in another state."}, "notes": ["The moments are spins alone, and a site's is that within a sphere whose radius is about 0.4 of its atom's shortest bond.", "A label such as In1 counts that element's sites, in the structure's order.", "r²SCAN puts the magnetic metals Cr, Fe and Co too low in energy beside many of their compounds, so one that has been made can seem unstable, most of all where that element is among its competing phases.", "Plain r²SCAN's moments in the antiferromagnetic metals that we tested were about right where the measured ones are large, but 1 to 2 μB too high where those are about 2 μB or less. Plain r²SCAN also gives moments, small or large, to many metals that have no magnetic order."], "caution": "Some of these results are doubtful; see the notes after them.", "structure": {"cell": {"a": 10.445, "b": 9.142, "c": 5.466}, "sites": [["Ca", "4c", 0, 0.1389, 0.25], ["Fe", "8e", 0.2727, 0, 0], ["In", "4c", 0, 0.5344, 0.25], ["In", "8g", 0.1909, 0.7679, 0.25]], "relaxed_in": "r²SCAN", "starting_structure": "a guess, made by putting other elements into a known structure and scaling its cell"}, "values": {"magnetic_order": "antiferromagnetic", "kind_of_order_is_decided_in_this_method": true, "net_moment_μB_per_formula_unit": 0.0, "site_moments_μB": {"Ca": [0.06, -0.06], "Fe": [2.81, -2.81], "In1": [0.04, -0.04]}, "list_of_orders": [{"order": "the ground state's order (spins opposed in none of the Fe–Fe pairs at 2.73 Å, all at 4.62 Å and none at 4.77 Å)", "energy_meV_per_magnetic_atom": -37}, {"order": "spins opposed in none of the Fe–Fe pairs at 2.73 Å, all at 4.62 Å and all at 4.77 Å", "energy_meV_per_magnetic_atom": -21}, {"order": "spins opposed in none of the Fe–Fe pairs at 2.73 Å, half at 4.62 Å and none at 4.77 Å", "energy_meV_per_magnetic_atom": -17.6}, {"order": "spins opposed in none of the Fe–Fe pairs at 2.73 Å, half at 4.62 Å and all at 4.77 Å", "energy_meV_per_magnetic_atom": -10.3}, {"order": "parallel spins", "energy_meV_per_magnetic_atom": 0}, {"order": "spins opposed in all of the Fe–Fe pairs at 2.73 Å, all at 4.62 Å and all at 4.77 Å", "energy_meV_per_magnetic_atom": 139}]}, "ground_state": {"method": "r²SCAN", "program": "dft", "energy_above_hull_meV_per_atom": 264}, "notes_on_the_results": {"notes": ["By their coarse meshes of k-points, the list's energies can be several meV off.", "Spins are parallel out to 2.73 Å, and opposed in all of the Fe–Fe pairs at 4.60 Å and in none at 4.75 Å. The spins form alternating (010) layers, 4.6 Å apart.", "This is the lowest state found from 23 collinear starts. The list's distances and energies, per Fe, are from rougher runs with fewer k-points, on the structure relaxed from parallel spins. With the two compared states relaxed and with the full k-points, this state lies 36 meV per Fe below parallel spins. The list leaves out further states, from +14.1 up."]}}